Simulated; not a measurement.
{"formula": "Sc2O2Te", "space_group": "I4/mmm", "property": "Seebeck coefficient against doping and temperature", "of": {"carriers": "electrons"}, "method": {"name": "Boltzmann equation at a constant relaxation time, on HSE06's bands with spin–orbit coupling, as our own script fitted them to its levels and r²SCAN's", "program": "The DFT code and BoltzTraP2 26.3.1", "known_error": "In our tests on 16 doped crystals with gaps under 1 eV in r²SCAN, it missed 66 measured coefficients by 20 μV/K in the median, and nine in ten by under 70."}, "notes": ["BoltzTraP2 interpolated the bands from 694 k-points that symmetry leaves distinct, and misses further points near the edges by about 1 meV.", "The undoped values hang on the gap, and the coefficient above all on the assumption that electrons and holes have the same relaxation time. At 300 K they hold only for a perfect crystal, since a real one's defects can outnumber so few carriers. At 300 K the coefficient can be tens of μV/K off, since the sums count no state over 18 kT from the Fermi level.", "Each mass is that of one parabolic band with as many electrons and the same conductivity or Seebeck coefficient. Those are of the electrons alone, and count the undoped crystal's own among them.", "While one sign of carrier conducts, the coefficient depends on how the relaxation time changes with energy, and not on its length. The second set of values has scattering in proportion to the density of states, which in doped crystals missed measurements by more, nearly always falling short, and sometimes had the wrong sign.", "The highest power factor is sought among the dopings of 10¹⁷ to 10²¹ per cm³ that give the coefficient the carriers' own sign, and leave the Fermi level within 0.5 eV of the gap.", "Doping only moves the Fermi level in the static crystal's bands, which is crude at 10²¹ per cm³. Phonon drag and polarons are left out, and whether the crystal can be so doped or so heated isn't calculated."], "caution": "Some of these results are doubtful; see the notes after them.", "structure": {"cell": {"a": 3.712, "c": 11.776}, "sites": [["Sc", "4e", 0, 0, 0.3325], ["O", "4d", 0, 0.5, 0.25], ["Te", "2a", 0, 0, 0]], "relaxed_in": "r²SCAN", "starting_structure": "a calculated one from the Alexandria database"}, "values": {"net_doping_per_cm3": [1e+18, 1e+19, 1e+20, 1e+21], "seebeck_coefficient_microvolt_per_K": {"300 K": [-592, -393, -196, -37], "600 K": [123, -398, -254, -71], "900 K": [220, 85, -258, -98]}, "seebeck_coefficient_with_scattering_by_density_of_states_microvolt_per_K": {"300 K": [-587, -389, -193, -36], "600 K": [76, -402, -252, -68], "900 K": [176, 38, -260, -93]}, "seebeck_coefficient_by_axis_microvolt_per_K": {"a": {"300 K": [-592, -394, -196, -37], "600 K": [120, -399, -254, -71], "900 K": [218, 83, -258, -98]}, "c": {"300 K": [-538, -341, -150, -27], "600 K": [552, -101, -215, -74], "900 K": [440, 430, -59, -124]}}, "conductivity_over_relaxation_time_1e18_per_ohm_m_s": {"300 K": [0.026, 0.26, 2.6, 25], "600 K": [0.11, 0.28, 2.6, 25], "900 K": [1.1, 0.99, 2.7, 25]}, "conductivity_over_relaxation_time_by_axis_1e18_per_ohm_m_s": {"a": {"300 K": [0.039, 0.39, 3.9, 38], "600 K": [0.17, 0.41, 3.9, 38], "900 K": [1.6, 1.5, 4.0, 38]}, "c": {"300 K": [0.00017, 0.0016, 0.014, 0.067], "600 K": [0.0024, 0.0015, 0.01, 0.071], "900 K": [0.026, 0.019, 0.012, 0.079]}}, "undoped_seebeck_coefficient_microvolt_per_K": {"300 K": 526, "600 K": 306, "900 K": 232}, "undoped_seebeck_coefficient_with_scattering_by_density_of_states_microvolt_per_K": {"300 K": 489, "600 K": 265, "900 K": 189}, "undoped_seebeck_coefficient_by_axis_microvolt_per_K": {"a": {"300 K": 522, "600 K": 304, "900 K": 230}, "c": {"300 K": 964, "600 K": 575, "900 K": 439}}, "undoped_conductivity_over_relaxation_time_1e18_per_ohm_m_s": {"300 K": 0.0003, "600 K": 0.13, "900 K": 1.1}, "undoped_conductivity_over_relaxation_time_by_axis_1e18_per_ohm_m_s": {"a": {"300 K": 0.00044, "600 K": 0.19, "900 K": 1.7}, "c": {"300 K": 8.5e-06, "600 K": 0.0033, "900 K": 0.027}}, "undoped_carriers_of_each_sign_per_cm3": {"300 K": 2900000000000000.0, "600 K": 1.3e+18, "900 K": 1.2e+19}, "fermi_level_above_the_conduction_band_bottom_eV": {"300 K": [-0.12, -0.06, 0.01, 0.2], "600 K": [-0.25, -0.16, -0.04, 0.2], "900 K": [-0.27, -0.24, -0.09, 0.19]}, "conductivity_mass_in_electron_masses": {"300 K": [1.1, 1.1, 1.1, 1.1], "600 K": [1.1, 1.1, 1.1, 1.1], "900 K": [1.1, 1.1, 1.1, 1.1]}, "seebeck_mass_in_electron_masses": {"300 K": [2.1, 2.1, 2.0, 1.2], "600 K": [1.7, 1.7, 1.6, 1.2], "900 K": [1.5, 1.5, 1.4, 1.2]}, "highest_power_factor_over_relaxation_time_1e10_W_per_m_K2_s": {"300 K": 10, "600 K": 20, "900 K": 30}, "doping_at_that_power_factor_per_cm3": {"300 K": 1e+20, "600 K": 3e+20, "900 K": 4e+20}, "seebeck_coefficient_at_that_power_factor_microvolt_per_K": {"300 K": -167, "600 K": -167, "900 K": -164}, "gap_of_these_bands_eV": 0.55}, "ground_state": {"method": "r²SCAN", "program": "dft", "energy_above_hull_meV_per_atom": 47, "magnetic_order": "none"}, "notes_on_the_results": {"notes": ["The bands are r²SCAN's, corrected by a fit to HSE06's own levels at 52 k-points. Near the edges the fit misses a point that is left out of it by about 1 meV, on average.", "The bands have a gap of 0.55 eV, against a gap of 0.36 eV in r²SCAN with spin–orbit coupling.", "Within 0.3 eV of their bottom, the conduction bands have minima at the zone-boundary point k = (0.5, 0.5, 0) (one valley). Here k is in the reciprocal axes of the conventional cell. Valleys with a barrier of under 15 meV between them count as one.", "The undoped crystal's own electrons and holes change the coefficient by 10 μV/K or more up to 10¹⁹ per cm³ at 600 K and up to 10²⁰ at 900 K, and the second set's often at heavier doping and lower temperature too. Those values, of which some even have their sign reversed, hang on the gap, and on giving electrons and holes the same relaxation time.", "The values without an axis are for grains of all orientations side by side. It can conduct under 5% as well along c as it does at best, so the coefficient there is of little use, and a few carriers of the other sign can set it.", "The remaining notes are on the crystal's structure and ground state.", "Learned potentials relaxed some other structures of this formula and put them higher, and DFT didn't calculate them, so one may still be lower.", "In r²SCAN, a gap as narrow as this crystal's is often half the real one, or less."]}, "run_times": {"this_property": ["r²SCAN+SOC single point with band energies, 4 runs (5 atoms, 243 k-points): from 13 s (bands at 20 k-points) to 21 s (bands at 60 k-points) on 4 vCPUs (Intel Xeon), summing to 69 s.", "r²SCAN+SOC single point with band energies, 5 runs (5 atoms, 243 k-points): from 10 s to 29 s (both of those: bands at 126 k-points) on 16 vCPUs, summing to 80 s.", "Gaussian-process model of a hybrid's correction to the bands, 3 runs: 1 to 2 s each on 4 vCPUs (Intel Xeon), summing to 4 s.", "HSE06+SOC single point with band energies, 2 runs (5 atoms, 147 k-points, light settings): 18 s (bands at 14 k-points) and 21 s (bands at 18 k-points) on 16 vCPUs (AMD EPYC).", "BoltzTraP2, band interpolation and Boltzmann transport (5 atoms, 3 bands, 694 irreducible k-points): 27 s on 4 vCPUs (Intel Xeon).", "BoltzTraP2, band interpolation and search for valleys (5 atoms, 3 bands, 694 irreducible k-points): 26 s on 4 vCPUs (Intel Xeon).", "Together these used 40 vCPU-minutes."]}}